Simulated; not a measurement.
{"formula": "Ca10O(PO4)6", "space_group": "P-6", "property": "orbital make-up of the electronic states", "method": {"name": "r²SCAN, with Löwdin's projections of the states", "program": "our DFT code", "known_error": "In our tests on 61 crystals, our DFT code and VASP agreed within 0.05 eV on a centre and 1 point on a share nine times in ten, but another choice of orbitals often changes a share by 10 to 60% of itself, and typically moves a centre by 0.1 eV, or by 0.3 for an early metal's d and 0.7 for a metal's p."}, "notes": ["Our DFT code projects the states on free atoms' orbitals, made orthogonal by Löwdin's method, and our own script averages over energy, so counts and shares are approximate.", "A shell's centre is the mean energy of the middle 80% of its filled states, over all its element's atoms, and its marks are the means around their 10% and 90% points. Its count includes its share of the bonds, so a formally empty shell has one too.", "What a shell has below the lowest energy that is counted, as in the 2s bands of N, O and F, is left out, so its count can be short.", "Energies are from the valence-band top, and states are counted down to −12 eV. A shell may have gaps between its marks, so its centre is a mean and needn't be a level. Weight in a distant band can pull a mark far out, and the centre too.", "The shares of the highest filled and the lowest empty state are means over any states that are degenerate with them. Those within 0.3 eV can differ, since a flatter band nearby can outweigh that state.", "The empty d shell of Ca is projected on for the shares, and not for the counts.", "The d shell of Ca is wide enough to take in part of the neighbours' states, so its weight in the filled states can be too high.", "The remaining notes are on the crystal's structure and ground state.", "The gap in r²SCAN is typically 20 to 30% too narrow, by our tests."], "caution": "Some of these results are doubtful; see the notes after them.", "values": {"filled_shells": {"P 3p": {"electrons_per_atom": 1.0, "centre_eV": -6.11, "lower_mark_eV": -6.7, "upper_mark_eV": -4.5}, "O 2p": {"electrons_per_atom": 5.2, "centre_eV": -3.71, "lower_mark_eV": -6.8, "upper_mark_eV": -1.6}}, "shares_within_0.3_eV_of_the_valence_band_top_percent": {"O 2p": 85, "Ca 3d": 11, "the rest": 4}, "shares_within_0.3_eV_of_the_conduction_band_bottom_percent": {"Ca 3d": 36, "O 2p": 6, "P 3p": 1, "the rest": 58}, "shares_of_the_highest_filled_state_percent": {"O 2p": 87, "Ca 3d": 11, "the rest": 2}, "shares_of_the_lowest_empty_state_percent": {"Ca 3d": 31, "O 2p": 3, "P 3p": 1, "the rest": 65}}, "structure": {"cell": {"a": 9.463, "c": 6.844}, "sites": [["Ca", "2g", 0, 0, 0.2443], ["Ca", "2h", "1/3", "2/3", 0.247], ["Ca", "3j", 0.4413, 0.103, 0], ["Ca", "3k", 0.3953, 0.3407, 0.5], ["P", "3j", 0.0794, 0.7143, 0], ["P", "3k", 0.0226, 0.3029, 0.5], ["O", "1e", "2/3", "1/3", 0], ["O", "3j", 0.0099, 0.83, 0], ["O", "3j", 0.1918, 0.4595, 0], ["O", "3k", 0.0906, 0.8836, 0.5], ["O", "3k", 0.1459, 0.4875, 0.5], ["O", "6l", 0.0242, 0.6049, 0.1831], ["O", "6l", 0.3405, 0.0911, 0.3213]], "relaxed_in": "r²SCAN", "starting_structure": "a calculated one from the Materials Project"}, "ground_state": {"method": "r²SCAN", "program": "our DFT code", "energy_above_hull_meV_per_atom": 3, "magnetic_order": "none"}, "notes_on_the_results": {"notes": ["The rest of the states lies in shells that aren't named, such as most elements' outer s, or in no orbital, as between the atoms. At the conduction-band bottom it is so large that the named shells are a poor description. Most metals' empty p shells aren't projected on, so their neighbours' counts and shares take in part of that weight."]}, "run_times": {"this_property": ["Our DFT code, r²SCAN single point with density of states, 2 runs (41 atoms, 36 k-points, 392-point k-mesh for the density of states): 75 to 85 s each on 16 vCPUs (AMD EPYC).", "Of these, the runs added for the analysis of the shells (methods run: r²SCAN) used 23 vCPU-minutes.", "Of these, the runs added for the analysis of the band edges (methods run: r²SCAN) used 20 vCPU-minutes.", "A calculation may also rest on runs that weren't added for it."]}}